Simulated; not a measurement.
{"formula": "GdYPt4Sn2", "space_group": "P-6m2", "property": "electric field gradients and quadrupole couplings", "method": {"name": "r²SCAN", "program": "dft", "known_error": "These runs use the DFT code's usual PAW data, as the ground state did."}, "notes": ["The gradients are for atoms at rest. Vzz is the tensor's principal value of largest size. A coupling is the size of eQVzz/h, for the isotope's tabulated quadrupole moment Q (Stone, IAEA, INDC(NDS)-0833, 2021). A site's number counts its element's sites in the structure's order.", "Spin–orbit coupling is left out, which can move the gradients at and beside Gd, Pt and Sn. In our tests it moved some heavy elements' by next to nothing, and Bi's in Bi₂Se₃ by over half.", "The gradient at Gd is less sure than the known error says: in our tests on three metals, Gd's was 0.4 to 1.6 times the measured one.", "The gradients are those of the magnetic state, whose order, uneven filling of the orbitals or slight distortion can give a site a gradient or an asymmetry that the structure's symmetry forbids. Where it makes a site's atoms differ, the largest is given. An NQR line leaves out the hyperfine field of that order, which would split it.", "The remaining notes are on the crystal's structure and ground state.", "r²SCAN can choose the wrong magnetic order in a metal."], "caution": "Some of these results are doubtful; see the notes after them.", "values": {"sites": {"Gd": {"Vzz_1e21_V_per_m2": -7.67, "asymmetry": 0.0, "isotope": "155Gd", "quadrupole_coupling_size_MHz": 236, "highest_NQR_line_MHz": 118}, "Y": {"Vzz_1e21_V_per_m2": -3.95, "asymmetry": 0.01}, "Pt1": {"Vzz_1e21_V_per_m2": -8.79, "asymmetry": 0.0, "Vzz_axis": "along c (towards a neighbouring Pt)"}, "Pt2": {"Vzz_1e21_V_per_m2": -8.56, "asymmetry": 0.0, "Vzz_axis": "along c (towards a neighbouring Pt)"}, "Sn": {"Vzz_1e21_V_per_m2": 17.5, "asymmetry": 0.0}}}, "structure": {"cell": {"a": 4.536, "c": 9.121}, "sites": [["Gd", "1a", 0, 0, 0], ["Y", "1d", "1/3", "2/3", 0.5], ["Pt", "2g", 0, 0, 0.3393], ["Pt", "2h", "1/3", "2/3", 0.163], ["Sn", "2i", "2/3", "1/3", 0.2516]], "relaxed_in": "r²SCAN", "starting_structure": "a calculated one from the Open Quantum Materials Database"}, "ground_state": {"method": "r²SCAN", "program": "dft", "energy_above_hull_meV_per_atom": 1, "magnetic_order": "antiferromagnetic", "kind_of_order_is_decided_in_this_method": false}, "notes_on_the_results": {"notes": ["By Löwdin's projections in the DFT code, Pt1's d orbitals hold 9.07 electrons, and dxy + dx²−y² − (dxz + dyz)/2 − dz² is −0.07, with z along the axis of Vzz; Pt2's d orbitals hold 9.05 electrons, and dxy + dx²−y² − (dxz + dyz)/2 − dz² is −0.08, with z along the axis of Vzz. These counts move charge from anions to cations, so they compare only between sites with like neighbours, and to about 0.03 electron. A positive imbalance makes Vzz more positive, but uneven p orbitals, which aren't counted, often outweigh it.", "The gradient at Pt1 and Pt2 is what is left of large parts that cancel.", "At Gd, Y and Sn, a coarser mesh of k-points may change the gradient by up to a quarter, or by 0.04 × 10²¹ V/m² where it is small.", "We haven't compared a gradient at Pt1 and Pt2 with measurement, so the known error doesn't cover it.", "The remaining notes are on the crystal's structure and ground state.", "The magnetic order is undecided, since the lowest states are too close to rank with confidence."]}, "run_times": {"this_property": ["r²SCAN single point with electric field gradients (16 atoms, 588 k-points, spin-polarised): 2.1 min on 16 vCPUs (Intel Xeon).", "r²SCAN single point with electric field gradients on a coarser k-mesh as a check (16 atoms, 384 k-points, spin-polarised): 3.6 min on 16 vCPUs (Intel Xeon).", "r²SCAN single point (16 atoms, 432 k-points, spin-polarised): 3.8 min on 16 vCPUs (Intel Xeon).", "Together these used 2.5 vCPU-hours."]}}